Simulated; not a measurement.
{"material": "amorphous Ta₀.₈Zn₀.₂O₂.₂ on GaN", "family": "amorphous insulators on GaN and silicon carbide", "design": {"channel": "GaN", "host": "Ta", "guest": "Zn", "share": 0.2, "nitrogen": 0}, "what": "one periodic stack of amorphous Ta₀.₈Zn₀.₂O₂.₂ and GaN(0001), with two interfaces", "formula": "Ga120Ta28Zn7H18N120O86", "method": "Quenched from the melt with the learned potential PET-MAD, and partly relaxed in r²SCAN with the channel's inner planes held. The barriers use this stack's line-up, HSE06 edges for the channel, and dielectric-dependent PBE0 edges for the vibrating glass. The channel is two mirrored halves, whose backs are capped with hydrogen and face each other across a gap.", "check_against_measurements": {"summary": "Barriers for holes were compared with 18 photoemission values from three groups, mostly of simple oxides on GaN. A change of insulator within one group's values was 0.63 eV off, against 1.03 eV for predicting no change, but among the metal oxides alone it was hardly better than predicting no change. Barriers for electrons failed the same check (1.6 eV off, no better than no change), and oxynitrides, the interface's own dipole and the other properties are unchecked.", "properties": {"barrier for holes": {"bar": "missed, with an error in a change of 0.63 eV, where 0.5 was allowed and predicting no change gives 1.03", "least_change_taken_as_resolved": "0.65 eV"}}, "failed": {"barrier for electrons": "an error in a change of 1.63 eV, against a bar of 0.50 and 1.60 for predicting no change"}}, "known_limit": "Against 12 measured cases on GaN and SiC, ten of this method's conduction edges were within about 0.8 eV, as often high as low. MgO's was about 3 eV too low, and that of an oxide of Al and Ti 1.5 eV too high. So a change in the barrier for electrons between insulators was no better than predicting none.", "caveats": ["By our own rule, a cell is partly crystallised if its cations' strongest Bragg peak is over half a perfect crystal's. Glassy ones have 0.15 to 0.4 of it, and some lie between.", "The hybrid's gaps of these glasses can miss those of real films by about 2 eV either way. Silica's is 9.9 eV against a measured 8.9 (Afanas'ev and Stesmans, 2000), and MgO's barriers on GaN are 2.3 eV for holes and 0.1 for electrons, against a measured 1.2 and 2.8 (Supardan and colleagues, 2019)."], "against_photoemission": "This very pair wasn't compared. In the check's Ta₂O₅ on GaN, the insulator's conduction edge over the channel's valence edge is 0.78 eV above one group's measured value, and the barrier for holes is 0.44 eV above one group's measured value. This design may miss by another amount.", "quench_ps": 14.7, "partly_crystallised": false, "strongest_bragg_peak_of_the_cations": 0.291, "barriers_ev": {"electrons": 1.5, "holes": 1.007}, "r2scan_gap_at_one_k_point_ev": 2.424, "largest_force_left_ev_angstrom": 0.325, "structure_from_learned_potential": {"lattice_angstrom": [[9.567, 5.524, 0.0], [-9.567, 5.524, 0.0], [0.0, 0.0, 47.134]], "sites_fractional": [["Ga", 0.9975, 0.5013, 0.5934], ["Ga", 0.1645, 0.8312, 0.5935], ["Ga", 0.9993, 0.0036, 0.5944], ["Ga", 0.1653, 0.3379, 0.5941], ["Ga", 0.3361, 0.668, 0.5956], ["Ga", 0.3355, 0.1691, 0.5932], ["Ga", 0.4951, 0.4969, 0.5974], ["Ga", 0.6702, 0.8395, 0.594], ["Ga", 0.498, 0.9979, 0.5986], ["Ga", 0.665, 0.3341, 0.5937], ["Ga", 0.8303, 0.6676, 0.5964], ["Ga", 0.8347, 0.1702, 0.5943], ["N", 0.1688, 0.6653, 0.5812], ["N", 0.3337, 0.9991, 0.5823], ["N", 0.1677, 0.1704, 0.5813], ["N", 0.3343, 0.5016, 0.5817], ["N", 0.5004, 0.8357, 0.5822], ["N", 0.5001, 0.3377, 0.5806], ["N", 0.6621, 0.6659, 0.5831], ["N", 0.8353, 0.005, 0.58], ["N", 0.6635, 0.1642, 0.5826], ["N", 0.8311, 0.503, 0.5814], ["N", 0.997, 0.8339, 0.582], ["N", 0.999, 0.3355, 0.5803], ["Ga", 0.1675, 0.6661, 0.54], ["Ga", 0.3343, 0.9999, 0.5405], ["Ga", 0.1666, 0.1672, 0.5401], ["Ga", 0.3341, 0.5004, 0.5404], ["Ga", 0.4999, 0.8341, 0.5407], ["Ga", 0.5, 0.3348, 0.5398], ["Ga", 0.6655, 0.6659, 0.541], ["Ga", 0.8338, 0.0009, 0.5395], ["Ga", 0.6657, 0.1653, 0.5407], ["Ga", 0.8329, 0.5007, 0.5401], ["Ga", 0.999, 0.8332, 0.5404], ["Ga", 0.9998, 0.3332, 0.5396], ["N", 0.0, 0.5, 0.5266], ["N", 0.1667, 0.8333, 0.5266], ["N", 0.0, 0.0, 0.5266], ["N", 0.1667, 0.3333, 0.5266], ["N", 0.3333, 0.6667, 0.5266], ["N", 0.3333, 0.1667, 0.5266], ["N", 0.5, 0.5, 0.5266], ["N", 0.6667, 0.8333, 0.5266], ["N", 0.5, 0.0, 0.5266], ["N", 0.6667, 0.3333, 0.5266], ["N", 0.8333, 0.6667, 0.5266], ["N", 0.8333, 0.1667, 0.5266], ["Ga", 0.0, 0.5, 0.4851], ["Ga", 0.1667, 0.8333, 0.4851], ["Ga", 0.0, 0.0, 0.4851], ["Ga", 0.1667, 0.3333, 0.4851], ["Ga", 0.3333, 0.6667, 0.4851], ["Ga", 0.3333, 0.1667, 0.4851], ["Ga", 0.5, 0.5, 0.4851], ["Ga", 0.6667, 0.8333, 0.4851], ["Ga", 0.5, 0.0, 0.4851], ["Ga", 0.6667, 0.3333, 0.4851], ["Ga", 0.8333, 0.6667, 0.4851], ["Ga", 0.8333, 0.1667, 0.4851], ["N", 0.1667, 0.6667, 0.4715], ["N", 0.3333, 1.0, 0.4715], ["N", 0.1667, 0.1667, 0.4715], ["N", 0.3333, 0.5, 0.4715], ["N", 0.5, 0.8333, 0.4715], ["N", 0.5, 0.3333, 0.4715], ["N", 0.6667, 0.6667, 0.4715], ["N", 0.8333, 1.0, 0.4715], ["N", 0.6667, 0.1667, 0.4715], ["N", 0.8333, 0.5, 0.4715], ["N", 0.0, 0.8333, 0.4715], ["N", 1.0, 0.3333, 0.4715], ["Ga", 0.1667, 0.6667, 0.43], ["Ga", 0.3333, 1.0, 0.43], ["Ga", 0.1667, 0.1667, 0.43], ["Ga", 0.3333, 0.5, 0.43], ["Ga", 0.5, 0.8333, 0.43], ["Ga", 0.5, 0.3333, 0.43], ["Ga", 0.6667, 0.6667, 0.43], ["Ga", 0.8333, 1.0, 0.43], ["Ga", 0.6667, 0.1667, 0.43], ["Ga", 0.8333, 0.5, 0.43], ["Ga", 0.0, 0.8333, 0.43], ["Ga", 1.0, 0.3333, 0.43], ["N", 0.0, 0.5, 0.4164], ["N", 0.1667, 0.8333, 0.4164], ["N", 0.0, 0.0, 0.4164], ["N", 0.1667, 0.3333, 0.4164], ["N", 0.3333, 0.6667, 0.4164], ["N", 0.3333, 0.1667, 0.4164], ["N", 0.5, 0.5, 0.4164], ["N", 0.6667, 0.8333, 0.4164], ["N", 0.5, 0.0, 0.4164], ["N", 0.6667, 0.3333, 0.4164], ["N", 0.8333, 0.6667, 0.4164], ["N", 0.8333, 0.1667, 0.4164], ["Ga", 0.0, 0.5, 0.3749], ["Ga", 0.1667, 0.8333, 0.3749], ["Ga", 0.0, 0.0, 0.3749], ["Ga", 0.1667, 0.3333, 0.3749], ["Ga", 0.3333, 0.6667, 0.3749], ["Ga", 0.3333, 0.1667, 0.3749], ["Ga", 0.5, 0.5, 0.3749], ["Ga", 0.6667, 0.8333, 0.3749], ["Ga", 0.5, 0.0, 0.3749], ["Ga", 0.6667, 0.3333, 0.3749], ["Ga", 0.8333, 0.6667, 0.3749], ["Ga", 0.8333, 0.1667, 0.3749], ["N", 0.1667, 0.6667, 0.3613], ["N", 0.3333, 1.0, 0.3613], ["N", 0.1667, 0.1667, 0.3613], ["N", 0.3333, 0.5, 0.3613], ["N", 0.5, 0.8333, 0.3613], ["N", 0.5, 0.3333, 0.3613], ["N", 0.6667, 0.6667, 0.3613], ["N", 0.8333, 1.0, 0.3613], ["N", 0.6667, 0.1667, 0.3613], ["N", 0.8333, 0.5, 0.3613], ["N", 0.0, 0.8333, 0.3613], ["N", 1.0, 0.3333, 0.3613], ["H", 0.3333, 1.0, 0.3396], ["H", 0.1667, 0.1667, 0.3396], ["H", 0.3333, 0.5, 0.3396], ["H", 0.5, 0.8333, 0.3396], ["H", 0.6667, 0.6667, 0.3396], ["H", 0.6667, 0.1667, 0.3396], ["H", 0.8333, 0.5, 0.3396], ["H", 0.0, 0.8333, 0.3396], ["H", 1.0, 0.3333, 0.3396], ["Ga", 0.0021, 0.4979, 0.9992], ["Ga", 0.1727, 0.8346, 0.0016], ["Ga", 0.0089, 0.9958, 0.9988], ["Ga", 0.1642, 0.3296, 0.9991], ["Ga", 0.3296, 0.6615, 1.0], ["Ga", 0.3367, 0.1657, 0.0006], ["Ga", 0.4962, 0.4944, 1.0], ["Ga", 0.6672, 0.8311, 0.0064], ["Ga", 0.5019, 0.0012, 0.9995], ["Ga", 0.6663, 0.3304, 0.9997], ["Ga", 0.8351, 0.6676, 0.999], ["Ga", 0.8347, 0.1674, 1.0], ["N", 0.1651, 0.6634, 0.0143], ["N", 0.338, 0.0011, 0.015], ["N", 0.1688, 0.1659, 0.0132], ["N", 0.3308, 0.4958, 0.0135], ["N", 0.4993, 0.8311, 0.013], ["N", 0.5023, 0.3327, 0.014], ["N", 0.6648, 0.6626, 0.0135], ["N", 0.8382, 0.9987, 0.0119], ["N", 0.6689, 0.1648, 0.0142], ["N", 0.8342, 0.4998, 0.0121], ["N", 0.0019, 0.8284, 0.0145], ["N", 0.9994, 0.3316, 0.014], ["Ga", 0.1658, 0.6659, 0.0551], ["Ga", 0.334, 0.0004, 0.0555], ["Ga", 0.1674, 0.167, 0.0546], ["Ga", 0.3325, 0.499, 0.0547], ["Ga", 0.498, 0.8333, 0.0554], ["Ga", 0.5004, 0.3328, 0.055], ["Ga", 0.6665, 0.6642, 0.0556], ["Ga", 0.8362, 0.002, 0.0552], ["Ga", 0.6669, 0.1666, 0.055], ["Ga", 0.834, 0.5, 0.0542], ["Ga", 0.0004, 0.8325, 0.0552], ["Ga", 0.0004, 0.3339, 0.055], ["N", 0.0, 0.5, 0.0687], ["N", 0.1667, 0.8333, 0.0687], ["N", 0.0, 0.0, 0.0687], ["N", 0.1667, 0.3333, 0.0687], ["N", 0.3333, 0.6667, 0.0687], ["N", 0.3333, 0.1667, 0.0687], ["N", 0.5, 0.5, 0.0687], ["N", 0.6667, 0.8333, 0.0687], ["N", 0.5, 0.0, 0.0687], ["N", 0.6667, 0.3333, 0.0687], ["N", 0.8333, 0.6667, 0.0687], ["N", 0.8333, 0.1667, 0.0687], ["Ga", 0.0, 0.5, 0.1102], ["Ga", 0.1667, 0.8333, 0.1102], ["Ga", 0.0, 0.0, 0.1102], ["Ga", 0.1667, 0.3333, 0.1102], ["Ga", 0.3333, 0.6667, 0.1102], ["Ga", 0.3333, 0.1667, 0.1102], ["Ga", 0.5, 0.5, 0.1102], ["Ga", 0.6667, 0.8333, 0.1102], ["Ga", 0.5, 0.0, 0.1102], ["Ga", 0.6667, 0.3333, 0.1102], ["Ga", 0.8333, 0.6667, 0.1102], ["Ga", 0.8333, 0.1667, 0.1102], ["N", 0.1667, 0.6667, 0.1238], ["N", 0.3333, 1.0, 0.1238], ["N", 0.1667, 0.1667, 0.1238], ["N", 0.3333, 0.5, 0.1238], ["N", 0.5, 0.8333, 0.1238], ["N", 0.5, 0.3333, 0.1238], ["N", 0.6667, 0.6667, 0.1238], ["N", 0.8333, 1.0, 0.1238], ["N", 0.6667, 0.1667, 0.1238], ["N", 0.8333, 0.5, 0.1238], ["N", 0.0, 0.8333, 0.1238], ["N", 1.0, 0.3333, 0.1238], ["Ga", 0.1667, 0.6667, 0.1653], ["Ga", 0.3333, 1.0, 0.1653], ["Ga", 0.1667, 0.1667, 0.1653], ["Ga", 0.3333, 0.5, 0.1653], ["Ga", 0.5, 0.8333, 0.1653], ["Ga", 0.5, 0.3333, 0.1653], ["Ga", 0.6667, 0.6667, 0.1653], ["Ga", 0.8333, 1.0, 0.1653], ["Ga", 0.6667, 0.1667, 0.1653], ["Ga", 0.8333, 0.5, 0.1653], ["Ga", 0.0, 0.8333, 0.1653], ["Ga", 1.0, 0.3333, 0.1653], ["N", 0.0, 0.5, 0.1789], ["N", 0.1667, 0.8333, 0.1789], ["N", 0.0, 0.0, 0.1789], ["N", 0.1667, 0.3333, 0.1789], ["N", 0.3333, 0.6667, 0.1789], ["N", 0.3333, 0.1667, 0.1789], ["N", 0.5, 0.5, 0.1789], ["N", 0.6667, 0.8333, 0.1789], ["N", 0.5, 0.0, 0.1789], ["N", 0.6667, 0.3333, 0.1789], ["N", 0.8333, 0.6667, 0.1789], ["N", 0.8333, 0.1667, 0.1789], ["Ga", 0.0, 0.5, 0.2204], ["Ga", 0.1667, 0.8333, 0.2204], ["Ga", 0.0, 0.0, 0.2204], ["Ga", 0.1667, 0.3333, 0.2204], ["Ga", 0.3333, 0.6667, 0.2204], ["Ga", 0.3333, 0.1667, 0.2204], ["Ga", 0.5, 0.5, 0.2204], ["Ga", 0.6667, 0.8333, 0.2204], ["Ga", 0.5, 0.0, 0.2204], ["Ga", 0.6667, 0.3333, 0.2204], ["Ga", 0.8333, 0.6667, 0.2204], ["Ga", 0.8333, 0.1667, 0.2204], ["N", 0.1667, 0.6667, 0.234], ["N", 0.3333, 1.0, 0.234], ["N", 0.1667, 0.1667, 0.234], ["N", 0.3333, 0.5, 0.234], ["N", 0.5, 0.8333, 0.234], ["N", 0.5, 0.3333, 0.234], ["N", 0.6667, 0.6667, 0.234], ["N", 0.8333, 1.0, 0.234], ["N", 0.6667, 0.1667, 0.234], ["N", 0.8333, 0.5, 0.234], ["N", 0.0, 0.8333, 0.234], ["N", 1.0, 0.3333, 0.234], ["H", 0.3333, 1.0, 0.2556], ["H", 0.1667, 0.1667, 0.2556], ["H", 0.3333, 0.5, 0.2556], ["H", 0.5, 0.8333, 0.2556], ["H", 0.6667, 0.6667, 0.2556], ["H", 0.6667, 0.1667, 0.2556], ["H", 0.8333, 0.5, 0.2556], ["H", 0.0, 0.8333, 0.2556], ["H", 1.0, 0.3333, 0.2556], ["O", 0.1189, 0.3035, 0.9611], ["Ta", 0.191, 0.6687, 0.9358], ["O", 0.5675, 0.5128, 0.8529], ["O", 0.0118, 0.1977, 0.6756], ["O", 0.6258, 0.3197, 0.6315], ["O", 0.6159, 0.4342, 0.7679], ["O", 0.3443, 0.7633, 0.7513], ["O", 0.4889, 0.6317, 0.9104], ["O", 0.3845, 0.2088, 0.8658], ["O", 0.0193, 0.2322, 0.9032], ["O", 0.4589, 0.7638, 0.692], ["O", 0.0404, 0.9585, 0.9631], ["Zn", 0.1462, 0.727, 0.7471], ["Ta", 0.6692, 0.1812, 0.9364], ["O", 0.2304, 0.1263, 0.7801], ["O", 0.9658, 0.6835, 0.6825], ["O", 0.5857, 0.9396, 0.769], ["O", 0.4975, 0.1194, 0.9146], ["Ta", 0.495, 0.9767, 0.6777], ["Ta", 0.4084, 0.2874, 0.7788], ["O", 0.5029, 0.1724, 0.7643], ["Ta", 0.2236, 0.2777, 0.7114], ["O", 0.2347, 0.9138, 0.7602], ["Zn", 0.1732, 0.1827, 0.6484], ["O", 0.525, 0.0198, 0.9609], ["O", 0.607, 0.4519, 0.9044], ["Ta", 0.0641, 0.9484, 0.7775], ["Ta", 0.4266, 0.974, 0.7675], ["Ta", 0.7724, 0.6513, 0.6738], ["O", 0.5088, 0.1552, 0.6794], ["O", 0.5017, 0.9811, 0.7213], ["O", 0.8051, 0.3056, 0.8089], ["Ta", 0.0116, 0.3612, 0.6566], ["O", 0.1014, 0.3427, 0.7289], ["O", 0.1396, 0.785, 0.631], ["O", 0.4128, 0.9856, 0.8067], ["O", 0.827, 0.1294, 0.8582], ["O", 0.0252, 0.4926, 0.9597], ["O", 0.5142, 0.6423, 0.7453], ["Zn", 0.698, 0.294, 0.777], ["O", 0.2943, 0.3361, 0.9049], ["O", 0.0017, 0.0325, 0.6329], ["O", 0.8231, 0.6971, 0.9611], ["O", 0.8546, 0.7087, 0.8461], ["Ta", 0.4974, 0.2953, 0.6589], ["O", 0.6766, 0.8385, 0.8701], ["O", 0.1569, 0.3526, 0.6336], ["O", 0.8724, 0.9296, 0.9195], ["O", 0.8425, 0.6948, 0.9014], ["O", 0.2811, 0.8515, 0.6825], ["Ta", 0.4638, 0.4654, 0.9226], ["Ta", 0.7464, 0.5642, 0.8742], ["O", 0.6667, 0.3104, 0.9613], ["Ta", 0.8082, 0.2844, 0.8474], ["O", 0.3126, 0.2393, 0.6809], ["O", 0.3309, 0.8276, 0.9168], ["Ta", 0.1564, 0.3858, 0.8768], ["Ta", 0.5151, 0.8109, 0.7311], ["O", 0.0879, 0.0842, 0.7149], ["O", 0.2029, 0.9644, 0.8478], ["O", 0.8878, 0.3462, 0.6896], ["O", 0.1834, 0.9898, 0.9148], ["Ta", 0.9976, 0.3262, 0.9366], ["O", 0.6411, 0.4606, 0.6797], ["Ta", 0.666, 0.615, 0.7524], ["O", 0.7707, 0.6845, 0.7182], ["Ta", 0.9079, 0.9162, 0.7229], ["O", 0.7227, 0.903, 0.7273], ["Ta", 0.8174, 0.9948, 0.8869], ["Ta", 0.4276, 0.596, 0.6637], ["O", 0.938, 0.0195, 0.7591], ["Ta", 0.3302, 0.0058, 0.9378], ["Zn", 0.7822, 0.0517, 0.762], ["O", 0.988, 0.9951, 0.8111], ["O", 0.3352, 0.5137, 0.8582], ["O", 0.477, 0.4719, 0.9619], ["O", 0.8088, 0.6586, 0.6354], ["O", 0.1881, 0.2577, 0.8533], ["O", 0.3408, 0.1844, 0.6319], ["O", 0.3479, 0.1442, 0.9622], ["O", 0.4536, 0.2465, 0.8166], ["O", 0.3624, 0.6638, 0.6347], ["O", 0.2349, 0.8475, 0.9645], ["Ta", 0.1278, 0.7051, 0.6656], ["O", 0.4829, 0.9725, 0.6377], ["O", 0.0551, 0.8157, 0.8027], ["Zn", 0.1936, 0.125, 0.8871], ["O", 0.8318, 0.3131, 0.9166], ["O", 0.0048, 0.5478, 0.7396], ["O", 0.3507, 0.3199, 0.7404], ["O", 0.4208, 0.9213, 0.8623], ["O", 0.816, 0.4483, 0.8657], ["O", 0.6889, 0.0223, 0.6772], ["Zn", 0.5116, 0.666, 0.8698], ["Ta", 0.4133, 0.0617, 0.8441], ["O", 0.6905, 0.0308, 0.9109], ["O", 0.1419, 0.5435, 0.6747], ["O", 0.3186, 0.4633, 0.6908], ["O", 0.8347, 0.184, 0.9603], ["O", 0.9859, 0.9917, 0.8697], ["O", 0.3097, 0.6502, 0.9619], ["O", 0.1479, 0.5026, 0.9114], ["O", 0.9776, 0.478, 0.632], ["O", 0.0478, 0.7119, 0.9292], ["O", 0.8613, 0.1911, 0.6339], ["Ta", 0.9504, 0.8203, 0.9345], ["O", 0.0018, 0.8383, 0.7419], ["Zn", 0.5067, 0.9297, 0.8965], ["Ta", 0.3881, 0.3558, 0.8424], ["Ta", 0.8397, 0.0205, 0.6569], ["O", 0.463, 0.4727, 0.638], ["O", 0.7747, 0.7409, 0.777], ["O", 0.6119, 0.1845, 0.8519], ["O", 0.8093, 0.2396, 0.7507], ["Ta", 0.9511, 0.3713, 0.7269], ["O", 0.8739, 0.8913, 0.6815], ["Ta", 0.0108, 0.8886, 0.839], ["O", 0.024, 0.395, 0.8555], ["O", 0.7172, 0.8925, 0.6312], ["O", 0.3719, 0.4046, 0.8026], ["O", 0.6203, 0.6868, 0.6711]]}, "structure_after_r2scan": {"lattice_angstrom": [[9.567, 5.524, 0.0], [-9.567, 5.524, 0.0], [0.0, 0.0, 47.134]], "sites_fractional": [["Ga", 0.0007, 0.5036, 0.5943], ["Ga", 0.1647, 0.8318, 0.5938], ["Ga", 0.9996, 0.0036, 0.5943], ["Ga", 0.1659, 0.3373, 0.5948], ["Ga", 0.336, 0.6677, 0.5963], ["Ga", 0.3362, 0.169, 0.5932], ["Ga", 0.4956, 0.4972, 0.5973], ["Ga", 0.6708, 0.8387, 0.5935], ["Ga", 0.4978, 0.9972, 0.5978], ["Ga", 0.6648, 0.3333, 0.5937], ["Ga", 0.8308, 0.6675, 0.5964], ["Ga", 0.8344, 0.17, 0.5943], ["N", 0.1702, 0.6665, 0.5813], ["N", 0.3337, 0.9991, 0.582], ["N", 0.1683, 0.1707, 0.5814], ["N", 0.334, 0.5015, 0.582], ["N", 0.5003, 0.8343, 0.5822], ["N", 0.5007, 0.338, 0.5806], ["N", 0.6629, 0.6654, 0.5828], ["N", 0.8358, 0.0058, 0.58], ["N", 0.6637, 0.1641, 0.5824], ["N", 0.8329, 0.5023, 0.582], ["N", 0.9968, 0.8338, 0.5819], ["N", 0.9997, 0.3365, 0.581], ["Ga", 0.1678, 0.6663, 0.5401], ["Ga", 0.3341, 0.9998, 0.5404], ["Ga", 0.1667, 0.1675, 0.5401], ["Ga", 0.334, 0.5005, 0.5406], ["Ga", 0.4995, 0.8336, 0.5407], ["Ga", 0.5001, 0.3349, 0.5398], ["Ga", 0.6657, 0.6657, 0.5409], ["Ga", 0.8339, 0.0011, 0.5395], ["Ga", 0.6658, 0.1654, 0.5406], ["Ga", 0.8335, 0.5007, 0.5403], ["Ga", 0.999, 0.8332, 0.5404], ["Ga", 0.0001, 0.3336, 0.5399], ["N", 0.0, 0.5, 0.5266], ["N", 0.1667, 0.8333, 0.5266], ["N", 0.0, 0.0, 0.5266], ["N", 0.1667, 0.3333, 0.5266], ["N", 0.3333, 0.6667, 0.5266], ["N", 0.3333, 0.1667, 0.5266], ["N", 0.5, 0.5, 0.5266], ["N", 0.6667, 0.8333, 0.5266], ["N", 0.5, 0.0, 0.5266], ["N", 0.6667, 0.3333, 0.5266], ["N", 0.8333, 0.6667, 0.5266], ["N", 0.8333, 0.1667, 0.5266], ["Ga", 0.0, 0.5, 0.4851], ["Ga", 0.1667, 0.8333, 0.4851], ["Ga", 0.0, 0.0, 0.4851], ["Ga", 0.1667, 0.3333, 0.4851], ["Ga", 0.3333, 0.6667, 0.4851], ["Ga", 0.3333, 0.1667, 0.4851], ["Ga", 0.5, 0.5, 0.4851], ["Ga", 0.6667, 0.8333, 0.4851], ["Ga", 0.5, 0.0, 0.4851], ["Ga", 0.6667, 0.3333, 0.4851], ["Ga", 0.8333, 0.6667, 0.4851], ["Ga", 0.8333, 0.1667, 0.4851], ["N", 0.1667, 0.6667, 0.4715], ["N", 0.3333, 1.0, 0.4715], ["N", 0.1667, 0.1667, 0.4715], ["N", 0.3333, 0.5, 0.4715], ["N", 0.5, 0.8333, 0.4715], ["N", 0.5, 0.3333, 0.4715], ["N", 0.6667, 0.6667, 0.4715], ["N", 0.8333, 1.0, 0.4715], ["N", 0.6667, 0.1667, 0.4715], ["N", 0.8333, 0.5, 0.4715], ["N", 0.0, 0.8333, 0.4715], ["N", 1.0, 0.3333, 0.4715], ["Ga", 0.1667, 0.6667, 0.43], ["Ga", 0.3333, 1.0, 0.43], ["Ga", 0.1667, 0.1667, 0.43], ["Ga", 0.3333, 0.5, 0.43], ["Ga", 0.5, 0.8333, 0.43], ["Ga", 0.5, 0.3333, 0.43], ["Ga", 0.6667, 0.6667, 0.43], ["Ga", 0.8333, 1.0, 0.43], ["Ga", 0.6667, 0.1667, 0.43], ["Ga", 0.8333, 0.5, 0.43], ["Ga", 0.0, 0.8333, 0.43], ["Ga", 1.0, 0.3333, 0.43], ["N", 0.0, 0.5, 0.4164], ["N", 0.1667, 0.8333, 0.4164], ["N", 0.0, 0.0, 0.4164], ["N", 0.1667, 0.3333, 0.4164], ["N", 0.3333, 0.6667, 0.4164], ["N", 0.3333, 0.1667, 0.4164], ["N", 0.5, 0.5, 0.4164], ["N", 0.6667, 0.8333, 0.4164], ["N", 0.5, 0.0, 0.4164], ["N", 0.6667, 0.3333, 0.4164], ["N", 0.8333, 0.6667, 0.4164], ["N", 0.8333, 0.1667, 0.4164], ["Ga", 0.0, 0.5, 0.3749], ["Ga", 0.1667, 0.8333, 0.3749], ["Ga", 0.0, 0.0, 0.3749], ["Ga", 0.1667, 0.3333, 0.3749], ["Ga", 0.3333, 0.6667, 0.3749], ["Ga", 0.3333, 0.1667, 0.3749], ["Ga", 0.5, 0.5, 0.3749], ["Ga", 0.6667, 0.8333, 0.3749], ["Ga", 0.5, 0.0, 0.3749], ["Ga", 0.6667, 0.3333, 0.3749], ["Ga", 0.8333, 0.6667, 0.3749], ["Ga", 0.8333, 0.1667, 0.3749], ["N", 0.1667, 0.6667, 0.3613], ["N", 0.3333, 1.0, 0.3613], ["N", 0.1667, 0.1667, 0.3613], ["N", 0.3333, 0.5, 0.3613], ["N", 0.5, 0.8333, 0.3613], ["N", 0.5, 0.3333, 0.3613], ["N", 0.6667, 0.6667, 0.3613], ["N", 0.8333, 1.0, 0.3613], ["N", 0.6667, 0.1667, 0.3613], ["N", 0.8333, 0.5, 0.3613], ["N", 0.0, 0.8333, 0.3613], ["N", 1.0, 0.3333, 0.3613], ["H", 0.3333, 1.0, 0.3396], ["H", 0.1667, 0.1667, 0.3396], ["H", 0.3333, 0.5, 0.3396], ["H", 0.5, 0.8333, 0.3396], ["H", 0.6667, 0.6667, 0.3396], ["H", 0.6667, 0.1667, 0.3396], ["H", 0.8333, 0.5, 0.3396], ["H", 0.0, 0.8333, 0.3396], ["H", 1.0, 0.3333, 0.3396], ["Ga", 0.0005, 0.4975, 0.9996], ["Ga", 0.1726, 0.8351, 0.0021], ["Ga", 0.0076, 0.9972, 0.9994], ["Ga", 0.1629, 0.3294, 0.9995], ["Ga", 0.3292, 0.6614, 0.9997], ["Ga", 0.335, 0.1652, 0.0007], ["Ga", 0.4965, 0.4977, 0.0003], ["Ga", 0.6671, 0.8313, 0.0059], ["Ga", 0.5009, 0.001, 0.9991], ["Ga", 0.666, 0.3308, 0.9989], ["Ga", 0.8343, 0.6696, 0.9985], ["Ga", 0.8333, 0.1673, 0.9998], ["N", 0.1649, 0.6633, 0.0143], ["N", 0.3385, 0.0018, 0.0152], ["N", 0.1684, 0.1664, 0.0136], ["N", 0.3297, 0.4959, 0.0136], ["N", 0.4989, 0.8313, 0.0128], ["N", 0.5019, 0.3342, 0.0132], ["N", 0.6658, 0.6641, 0.0139], ["N", 0.8372, 0.9995, 0.0121], ["N", 0.6677, 0.1652, 0.0139], ["N", 0.8331, 0.5009, 0.0118], ["N", 0.0017, 0.8293, 0.0144], ["N", 0.9978, 0.3312, 0.0142], ["Ga", 0.1658, 0.6658, 0.0551], ["Ga", 0.3342, 0.0006, 0.0556], ["Ga", 0.1674, 0.1672, 0.0548], ["Ga", 0.3322, 0.499, 0.0548], ["Ga", 0.4979, 0.8333, 0.0552], ["Ga", 0.5004, 0.3331, 0.0547], ["Ga", 0.6668, 0.6647, 0.0556], ["Ga", 0.8358, 0.002, 0.0551], ["Ga", 0.6666, 0.1667, 0.0548], ["Ga", 0.8335, 0.5002, 0.054], ["Ga", 0.0001, 0.8324, 0.0551], ["Ga", 0.0001, 0.3337, 0.055], ["N", 0.0, 0.5, 0.0687], ["N", 0.1667, 0.8333, 0.0687], ["N", 0.0, 0.0, 0.0687], ["N", 0.1667, 0.3333, 0.0687], ["N", 0.3333, 0.6667, 0.0687], ["N", 0.3333, 0.1667, 0.0687], ["N", 0.5, 0.5, 0.0687], ["N", 0.6667, 0.8333, 0.0687], ["N", 0.5, 0.0, 0.0687], ["N", 0.6667, 0.3333, 0.0687], ["N", 0.8333, 0.6667, 0.0687], ["N", 0.8333, 0.1667, 0.0687], ["Ga", 0.0, 0.5, 0.1102], ["Ga", 0.1667, 0.8333, 0.1102], ["Ga", 0.0, 0.0, 0.1102], ["Ga", 0.1667, 0.3333, 0.1102], ["Ga", 0.3333, 0.6667, 0.1102], ["Ga", 0.3333, 0.1667, 0.1102], ["Ga", 0.5, 0.5, 0.1102], ["Ga", 0.6667, 0.8333, 0.1102], ["Ga", 0.5, 0.0, 0.1102], ["Ga", 0.6667, 0.3333, 0.1102], ["Ga", 0.8333, 0.6667, 0.1102], ["Ga", 0.8333, 0.1667, 0.1102], ["N", 0.1667, 0.6667, 0.1238], ["N", 0.3333, 1.0, 0.1238], ["N", 0.1667, 0.1667, 0.1238], ["N", 0.3333, 0.5, 0.1238], ["N", 0.5, 0.8333, 0.1238], ["N", 0.5, 0.3333, 0.1238], ["N", 0.6667, 0.6667, 0.1238], ["N", 0.8333, 1.0, 0.1238], ["N", 0.6667, 0.1667, 0.1238], ["N", 0.8333, 0.5, 0.1238], ["N", 0.0, 0.8333, 0.1238], ["N", 1.0, 0.3333, 0.1238], ["Ga", 0.1667, 0.6667, 0.1653], ["Ga", 0.3333, 1.0, 0.1653], ["Ga", 0.1667, 0.1667, 0.1653], ["Ga", 0.3333, 0.5, 0.1653], ["Ga", 0.5, 0.8333, 0.1653], ["Ga", 0.5, 0.3333, 0.1653], ["Ga", 0.6667, 0.6667, 0.1653], ["Ga", 0.8333, 1.0, 0.1653], ["Ga", 0.6667, 0.1667, 0.1653], ["Ga", 0.8333, 0.5, 0.1653], ["Ga", 0.0, 0.8333, 0.1653], ["Ga", 1.0, 0.3333, 0.1653], ["N", 0.0, 0.5, 0.1789], ["N", 0.1667, 0.8333, 0.1789], ["N", 0.0, 0.0, 0.1789], ["N", 0.1667, 0.3333, 0.1789], ["N", 0.3333, 0.6667, 0.1789], ["N", 0.3333, 0.1667, 0.1789], ["N", 0.5, 0.5, 0.1789], ["N", 0.6667, 0.8333, 0.1789], ["N", 0.5, 0.0, 0.1789], ["N", 0.6667, 0.3333, 0.1789], ["N", 0.8333, 0.6667, 0.1789], ["N", 0.8333, 0.1667, 0.1789], ["Ga", 0.0, 0.5, 0.2204], ["Ga", 0.1667, 0.8333, 0.2204], ["Ga", 0.0, 0.0, 0.2204], ["Ga", 0.1667, 0.3333, 0.2204], ["Ga", 0.3333, 0.6667, 0.2204], ["Ga", 0.3333, 0.1667, 0.2204], ["Ga", 0.5, 0.5, 0.2204], ["Ga", 0.6667, 0.8333, 0.2204], ["Ga", 0.5, 0.0, 0.2204], ["Ga", 0.6667, 0.3333, 0.2204], ["Ga", 0.8333, 0.6667, 0.2204], ["Ga", 0.8333, 0.1667, 0.2204], ["N", 0.1667, 0.6667, 0.234], ["N", 0.3333, 1.0, 0.234], ["N", 0.1667, 0.1667, 0.234], ["N", 0.3333, 0.5, 0.234], ["N", 0.5, 0.8333, 0.234], ["N", 0.5, 0.3333, 0.234], ["N", 0.6667, 0.6667, 0.234], ["N", 0.8333, 1.0, 0.234], ["N", 0.6667, 0.1667, 0.234], ["N", 0.8333, 0.5, 0.234], ["N", 0.0, 0.8333, 0.234], ["N", 1.0, 0.3333, 0.234], ["H", 0.3333, 1.0, 0.2556], ["H", 0.1667, 0.1667, 0.2556], ["H", 0.3333, 0.5, 0.2556], ["H", 0.5, 0.8333, 0.2556], ["H", 0.6667, 0.6667, 0.2556], ["H", 0.6667, 0.1667, 0.2556], ["H", 0.8333, 0.5, 0.2556], ["H", 0.0, 0.8333, 0.2556], ["H", 1.0, 0.3333, 0.2556], ["O", 0.1188, 0.3057, 0.9616], ["Ta", 0.1809, 0.6672, 0.9369], ["O", 0.5687, 0.5146, 0.8519], ["O", 0.0054, 0.1894, 0.6759], ["O", 0.6282, 0.317, 0.6316], ["O", 0.6202, 0.4338, 0.7688], ["O", 0.3602, 0.7696, 0.754], ["O", 0.4868, 0.6848, 0.9075], ["O", 0.3917, 0.2131, 0.8683], ["O", 0.0254, 0.2357, 0.9037], ["O", 0.463, 0.7602, 0.6923], ["O", 0.0382, 0.9689, 0.9631], ["Zn", 0.1648, 0.7334, 0.7454], ["Ta", 0.6627, 0.1743, 0.9353], ["O", 0.236, 0.1258, 0.7796], ["O", 0.9662, 0.674, 0.6811], ["O", 0.6, 0.9529, 0.7686], ["O", 0.492, 0.1259, 0.9153], ["Ta", 0.4863, 0.9629, 0.6766], ["Ta", 0.4156, 0.2865, 0.78], ["O", 0.5109, 0.1693, 0.7677], ["Ta", 0.2329, 0.2787, 0.7124], ["O", 0.2453, 0.9153, 0.7611], ["Zn", 0.1745, 0.177, 0.6489], ["O", 0.5192, 0.0147, 0.9603], ["O", 0.6126, 0.5055, 0.9053], ["Ta", 0.0723, 0.9483, 0.7772], ["Ta", 0.4335, 0.9716, 0.7721], ["Ta", 0.7729, 0.6468, 0.6737], ["O", 0.5036, 0.145, 0.6789], ["O", 0.5045, 0.9779, 0.7197], ["O", 0.8129, 0.3164, 0.8106], ["Ta", 0.0082, 0.3509, 0.6577], ["O", 0.1071, 0.3395, 0.7285], ["O", 0.1372, 0.7889, 0.6312], ["O", 0.4151, 0.977, 0.8108], ["O", 0.8282, 0.1356, 0.8592], ["O", 0.0199, 0.4897, 0.9602], ["O", 0.5254, 0.6495, 0.7459], ["Zn", 0.7106, 0.3023, 0.7774], ["O", 0.3105, 0.3848, 0.9075], ["O", 0.0012, 0.033, 0.6326], ["O", 0.8219, 0.7065, 0.9608], ["O", 0.8483, 0.7086, 0.843], ["Ta", 0.4991, 0.289, 0.6591], ["O", 0.6806, 0.8378, 0.8673], ["O", 0.1551, 0.3457, 0.6344], ["O", 0.8635, 0.9288, 0.9192], ["O", 0.8702, 0.7165, 0.898], ["O", 0.2782, 0.8302, 0.6806], ["Ta", 0.4726, 0.523, 0.9233], ["Ta", 0.7532, 0.5798, 0.8739], ["O", 0.6652, 0.3055, 0.9608], ["Ta", 0.8164, 0.2958, 0.8489], ["O", 0.3158, 0.2388, 0.6808], ["O", 0.317, 0.827, 0.9173], ["Ta", 0.1616, 0.3922, 0.8786], ["Ta", 0.5257, 0.8194, 0.7311], ["O", 0.0959, 0.0845, 0.7144], ["O", 0.2025, 0.9679, 0.8508], ["O", 0.8797, 0.3334, 0.6898], ["O", 0.1727, 0.9855, 0.9158], ["Ta", 0.9945, 0.3234, 0.9372], ["O", 0.6427, 0.456, 0.6799], ["Ta", 0.6723, 0.6156, 0.7524], ["O", 0.7783, 0.685, 0.7182], ["Ta", 0.9166, 0.9167, 0.7224], ["O", 0.7333, 0.9095, 0.727], ["Ta", 0.8121, 0.9939, 0.886], ["Ta", 0.4289, 0.5947, 0.664], ["O", 0.9473, 0.0206, 0.7586], ["Ta", 0.3278, 0.0062, 0.9377], ["Zn", 0.7974, 0.0625, 0.7607], ["O", 0.9938, 0.9964, 0.8105], ["O", 0.3341, 0.5131, 0.8566], ["O", 0.4888, 0.5116, 0.9622], ["O", 0.807, 0.6541, 0.6353], ["O", 0.1928, 0.2569, 0.857], ["O", 0.3433, 0.1831, 0.6318], ["O", 0.343, 0.1416, 0.9626], ["O", 0.4482, 0.2393, 0.8184], ["O", 0.3494, 0.6584, 0.6361], ["O", 0.232, 0.8474, 0.9652], ["Ta", 0.1198, 0.6841, 0.6629], ["O", 0.4809, 0.9684, 0.6366], ["O", 0.0665, 0.8199, 0.8036], ["Zn", 0.1849, 0.0996, 0.8833], ["O", 0.828, 0.3049, 0.9159], ["O", 0.0193, 0.5566, 0.7377], ["O", 0.3608, 0.319, 0.741], ["O", 0.4319, 0.9277, 0.8672], ["O", 0.8141, 0.4548, 0.8675], ["O", 0.6831, 0.0116, 0.6759], ["Zn", 0.513, 0.6686, 0.8642], ["Ta", 0.4222, 0.0629, 0.8482], ["O", 0.6813, 0.023, 0.9106], ["O", 0.131, 0.5233, 0.6787], ["O", 0.3283, 0.4637, 0.6917], ["O", 0.8328, 0.1807, 0.9602], ["O", 0.9774, 0.9878, 0.8686], ["O", 0.3071, 0.6484, 0.9616], ["O", 0.1405, 0.5042, 0.912], ["O", 0.0036, 0.4985, 0.6337], ["O", 0.0379, 0.7091, 0.9318], ["O", 0.8575, 0.1902, 0.634], ["Ta", 0.9539, 0.8315, 0.9347], ["O", 0.0128, 0.8407, 0.7414], ["Zn", 0.4958, 0.872, 0.9008], ["Ta", 0.3902, 0.3544, 0.8434], ["Ta", 0.8362, 0.0134, 0.6568], ["O", 0.4637, 0.4753, 0.6375], ["O", 0.7858, 0.7427, 0.7763], ["O", 0.6173, 0.191, 0.8526], ["O", 0.8269, 0.2545, 0.7515], ["Ta", 0.9629, 0.3789, 0.7257], ["O", 0.876, 0.8883, 0.6811], ["Ta", 0.0109, 0.887, 0.8385], ["O", 0.0269, 0.4015, 0.8571], ["O", 0.7168, 0.8847, 0.6308], ["O", 0.3751, 0.4017, 0.8032], ["O", 0.6219, 0.6832, 0.6713]]}, "definitions": "The barrier for holes is the channel's valence edge less the insulator's, and that for electrons is the insulator's conduction edge less the channel's. By our own rule, the glass's valence edge passes over one filled level for every 20 anions, which in oxides usually puts it 0.2 to 0.7 eV under the highest, and with nitrogen can put it further. Its conduction edge passes over up to as many empty levels that are spread over fewer than ten atoms.", "run_times": ["r²SCAN and HSE06 on the channel's crystal (4 atoms): 11 s on 16 vCPUs (Intel Xeon).", "melt, quench and vibrations of the glass with PET-MAD, 6 runs (96 atoms): 1,755 to 1,874 s each on 4 vCPUs (AMD EPYC).", "r²SCAN relaxation of the glass in the DFT code, 6 runs (96 atoms): 202 to 1,377 s each on 16 vCPUs (Intel Xeon).", "levels of the glass in the DFT code, once with HSE06 and twice with dielectric-dependent PBE0, 6 runs (96 atoms): 264 to 570 s each on 16 vCPUs (Intel Xeon).", "melt and quench of the insulator on the channel with PET-MAD, 10 runs (289 atoms): 1,245 to 1,993 s each on 16 vCPUs (AMD EPYC).", "r²SCAN relaxation of the stack in the DFT code, 10 runs (379 atoms): 379 to 1,254 s each on 16 vCPUs (Intel Xeon)."]}